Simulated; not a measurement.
{"formula": "CuSO4·5H2O", "space_group": "P-1", "property": "band gap and magnetic moments under pressure", "method": {"name": "r²SCAN+rVV10, from cells of slightly less and more volume with the shape and atoms relaxed, at 0 K", "program": "dft", "known_error": "In our tests of r²SCAN on nine mostly stiff crystals without moments, the gap's dE/d ln V was on average 1.0 eV from the measured one and its dE/dP 7 meV per GPa, though a soft crystal's error per GPa can be many times that, and those tests say nothing of a magnet's slopes."}, "notes": ["Its molecules, chains or layers are only weakly bound to one another, so the modulus, and any slope per GPa, is rough.", "The remaining notes are on the crystal's structure and ground state.", "Without a U, the gap in r²SCAN+rVV10 of a compound with moments on an open d shell can be several times too narrow.", "r²SCAN+rVV10 can choose the wrong magnetic order, or give one to a crystal that really has none."], "caution": "Some of these results are doubtful; see the notes after them.", "values": {"gap_slope_with_pressure_meV_per_GPa": 15.5, "gap_slope_with_log_volume_eV": -0.56, "least_direct_gap_slope_with_log_volume_eV": -0.24, "log_moment_slope_with_log_volume": 0.02, "hydrostatic_bulk_modulus_GPa": 36.1}, "structure": {"cell": {"a": 5.948, "b": 6.005, "c": 10.464, "alpha": 77.25, "beta": 82.44, "gamma": 72.66}, "sites": [["Cu", "1a", 0, 0, 0], ["Cu", "1g", 0, 0.5, 0.5], ["H", "2i", 0.0791, 0.1905, 0.7055], ["H", "2i", 0.1222, 0.3093, 0.0946], ["H", "2i", 0.1601, 0.6358, 0.8835], ["H", "2i", 0.2237, 0.788, 0.5136], ["H", "2i", 0.2401, 0.6039, 0.6489], ["H", "2i", 0.2988, 0.9026, 0.3063], ["H", "2i", 0.3293, 0.1703, 0.6247], ["H", "2i", 0.333, 0.0975, 0.3737], ["H", "2i", 0.3391, 0.1824, 0.8736], ["H", "2i", 0.4267, 0.8942, 0.8896], ["S", "2i", 0.3812, 0.5109, 0.216], ["O", "2i", 0.0165, 0.7329, 0.9242], ["O", "2i", 0.1572, 0.2052, 0.6173], ["O", "2i", 0.1356, 0.6928, 0.5789], ["O", "2i", 0.2106, 0.7491, 0.1873], ["O", "2i", 0.291, 0.0345, 0.8967], ["O", "2i", 0.3388, 0.3949, 0.3531], ["O", "2i", 0.3662, 0.3616, 0.1237], ["O", "2i", 0.37, 0.9248, 0.3797], ["O", "2i", 0.3747, 0.4585, 0.8008]], "relaxed_in": "r²SCAN+rVV10", "starting_structure": "a measured one from the Crystallography Open Database"}, "ground_state": {"method": "r²SCAN+rVV10", "program": "dft", "energy_above_hull_meV_per_atom": 0, "band_gap_eV": 1.59, "magnetic_order": "ferromagnetic", "kind_of_order_is_decided_in_this_method": false}, "notes_on_the_results": {"notes": ["With 2% less and more volume (steps of 0.02 in ln V), and the shape and atoms relaxed, in the same magnetic order, the pressure changes by +0.76 and −0.68 GPa, which is a bulk modulus of 36.1 GPa. Each 1% of volume changes a by 0.10%, b by 0.19% and c by 0.67%, and the angles too.", "The r²SCAN+rVV10 gap changes by +12 meV when squeezed and by −10 meV when stretched, so dE/d ln V is −0.56 eV and dE/dP is 15.5 meV per GPa.", "The least direct gap changes by +5 meV when squeezed and by −5 meV when stretched, so its dE/d ln V is −0.24 eV and its dE/dP is 6.7 meV per GPa.", "The integral of the spin density's size, which is 0.05 μB per atom, changes by −0.04% when squeezed and by +0.05% when stretched, so d ln m/d ln V is 0.02. The net moment doesn't change.", "A slope of under 1 eV in the volume is within the method's error, so even its sign is unsure.", "The remaining notes are on the crystal's structure and ground state.", "Its volume ends 5% smaller than in the measured structure from which it began. The calculation leaves out thermal and zero-point expansion.", "Learned potentials relaxed some other structures of this formula and put them higher, and DFT didn't calculate them, so one may still be lower.", "The magnetic order is undecided, since the lowest states are too close to rank with confidence."]}, "run_times": {"this_property": ["r²SCAN+rVV10 relaxation in a fixed cell, 11 runs (42 atoms, 120 k-points, spin-polarised): from 27 s (1 step) to 1.7 min (6 steps) on 16 vCPUs, summing to 11 min.", "r²SCAN+rVV10 single point with band energies, 3 runs (42 atoms, 120 k-points, bands at 63 k-points, spin-polarised): 29 to 42 s each on 16 vCPUs, summing to 1.9 min.", "Together these used 3.5 vCPU-hours."]}}